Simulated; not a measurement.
{"formula": "HgF2", "space_group": "Fm-3m", "property": "relaxed structure and ground state", "method": {"name": "r²SCAN0", "program": "dft", "in_general": "The crystal is relaxed with density functional theory in a plane-wave PAW code, using r²SCAN0, a hybrid of r²SCAN with a quarter of exact exchange, with spin. DFT starts from a learned potential's guess (PET-MAD or PET-OMat) where that lies near the starting structure, and from the starting structure too where the guess goes far. A few collinear magnetic orders are tried wherever a moment survives, and the relaxation keeps the starting symmetry unless such an order lowers it. All this is at 0 K, for perfectly ordered crystals, without zero-point energy, spin–orbit coupling, a Hubbard U or long-range dispersion forces. Here r²SCAN relaxes each crystal first and searches its magnetic orders. r²SCAN0 then relaxes it again on a coarser k-mesh, and its energy is corrected to the usual mesh by the change that r²SCAN shows between the two. In HSE06, where we tested it, that leaves an error of about 2 meV per atom in an insulator, and up to 20 in a metal. Where both functionals give a crystal no moments and a gap of over 0.15 eV, and r²SCAN shows that the coarser mesh displaces its structure, that is corrected in the same way.", "caveats": ["r²SCAN0 is meant for wide gaps. In our tests, those that it put under 5 eV were 0.8 eV too wide on average."]}, "values": {"volume_Å3_per_atom": 13.93, "density_g_per_cm3": 9.48, "formation_energy_eV_per_atom": -1.677, "band_gap_eV": 4.04, "least_direct_gap_eV": 4.04, "magnetic_order": "none"}, "structure": {"cell": {"a": 5.509}, "sites": [["Hg", "4a", 0, 0, 0], ["F", "8c", 0.25, 0.25, 0.25]], "relaxed_in": "r²SCAN0", "starting_structure": "a measured one from the Crystallography Open Database", "before_relaxation": {"space_group": "Fm-3m", "cell": {"a": 5.54}, "sites": [["Hg", "4a", 0, 0, 0], ["F", "8c", 0.25, 0.25, 0.25]]}}, "measured": ["Measured at an unlisted temperature: a = 5.540 Å (Ebert and Woitinek, Zeitschrift für anorganische und allgemeine Chemie, 1933; COD 1010580). Cells that old were often given in kX units, and so may be 0.2% too short. The relaxed volume is 1.7% smaller."], "notes_on_the_results": {"notes": ["Relaxed HgF₂: space group Fm-3m, 3 atoms in the primitive cell, 13.93 Å³ per atom, 9.48 g/cm³", "Neighbours: Hg has 8 F at 2.39 Å [HgF₈ cube]. F has 4 Hg at 2.39 Å. The shortest Hg–Hg distance is 3.90 Å.", "Formation energy: −1.677 eV per atom, from bcc Hg (space group Im-3m; r²SCAN0 puts this form 18 meV per atom lower than α-Hg) and F₂ molecules.", "Magnetism: no moments.", "r²SCAN had relaxed the crystal to 14.23 Å³ per atom.", "Band gap (r²SCAN0): 4.04 eV, direct, at Γ. On this structure r²SCAN's gap is 1.50 eV, and direct. r²SCAN0 is meant for wide gaps. In our tests, those that it put under 5 eV were 0.8 eV too wide on average."]}, "run_times": {"this_calculation": ["r²SCAN single point, 3 runs (3 atoms): from 1 s (5×5×5 k-mesh) to 3 s (1,024 k-points) on 4 vCPUs, summing to 6 s.", "r²SCAN relaxation, 2 runs (3 atoms): 3 s (1,024 k-points, 2 steps) and 4 s (6×6×6 k-mesh, 4 steps) on 4 vCPUs.", "r²SCAN0 relaxation (3 atoms, 5×5×5 k-mesh, 4 steps): 13 s on 16 vCPUs (AMD EPYC).", "r²SCAN single point with band energies, 2 runs (3 atoms, 6×6×6 k-mesh): 1 s (bands at 68 k-points) and 1 s (bands at 2 k-points) on 4 vCPUs.", "r²SCAN0 single point with band energies (3 atoms, 7×7×7 k-mesh, bands at 3 k-points): 7 s on 16 vCPUs (AMD EPYC).", "Together these used 6.3 vCPU-minutes."]}}